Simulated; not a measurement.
{"material": "BiTeCl on WTe₂", "family": "stacked monolayers of unlike semiconductors", "design": {"first": "WTe2", "second": "BiTeCl"}, "what": "The band offsets of one monolayer on another. The barrier for an electron is the second sheet's conduction edge less the first's, and for a hole the first's valence edge less the second's. Where a sheet's two faces are of different elements, the one named last faces the other sheet. A polar sheet's free structure may be given either way up. No sheet's stability was tested. Structures are Cartesian, in Å.", "method": "The programs are VASP 6.6.1 (our patched build r9) and our DFT code, both without spin polarisation. Each free sheet is relaxed in r²SCAN+rVV10 in VASP, within its structure type, after a rough relaxation in PBEsol. Its band edges against the vacuum are from HSE06 in VASP, plus a shift by spin–orbit coupling. Its r²SCAN edges, which are given for comparison, are also VASP's, without the coupling. For WTe₂, the spin–orbit shift is from r²SCAN in VASP. For BiTeCl, the spin–orbit shift is the difference between HSE06's bands with and without the coupling, in our DFT code. That sheet's bands are then interpolated onto a finer k-mesh, with the help of r²SCAN's bands with the coupling, also from our DFT code. The rise in the vacuum level across BiTeCl is from HSE06 in VASP, plus what the coupling adds to it in our DFT code's HSE06. A slightly strained common cell gives the spacing, the binding and the dipole that joining makes, which is added to the offsets. The stack is relaxed in r²SCAN+rVV10 in VASP, with no dipole correction. Its binding and dipole are from single points in r²SCAN+rVV10 in our DFT code, with a dipole correction and without spin–orbit coupling. The common cell stands for a twisted or incommensurate stack, on which the spacing and binding depend. The sheets' mixing of states and screening of each other are left out, as are excitons, and an alloy is one ordered cell. The check against measurements used only VASP, with spin–orbit shifts from r²SCAN, so the steps in our DFT code are untested against measurement.", "check_against_measurements": {"summary": "No barrier for electrons was scored against a measurement in this family. Five between dichalcogenides of Mo, W or Pt were missed by 0.07 eV on average (Baranowski 2017, Li 2021, Catanzaro 2023, Zhao 2024, Zhang 2025). The one that was found for another sheet, from MoS₂ into BN, is converted from two measurements for holes that disagree (Xing 2020, Huberich 2026), and the calculation is 1.3 eV under their mean. The barrier for holes failed its check, mostly through doubtful measurements that it missed by up to 2.8 eV, as from WSe₂ into SnS₂ (Zribi 2019). It was 0.4 to 0.5 eV too small into BN from three dichalcogenides (Ulstrup 2019, Sushko 2020, Magorrian 2022), and 0.4 too large from MoSe₂ into PbI₂ (Xiao 2020). From WS₂ into GaS it is 0.97 eV, against 0.58 for stoichiometric GaS and 0.92 for a sulphur-poor film (Lu 2021). The least change below is a guess from those misses. No binding energy was checked.", "properties": {"barrier for electrons": {"bar": "unchecked", "least_change_taken_as_resolved": "0.6 eV"}}, "failed": {"barrier for holes": "an error in a change of 1.12 eV, against a bar of 0.35 and 1.07 for predicting no change, mostly through three doubtful measurements among nine"}}, "warnings": ["This is the prismatic form of WTe₂. The monolayer that is grown has the distorted 1T′ structure instead, with a far smaller gap (Tang et al., arXiv:1703.03151)."], "caution": "Some of these results are doubtful; see the notes after them.", "first": {"name": "WTe2", "formula": "WTe2", "structure_type": "trigonal prisms, like MoS₂", "edges_against_the_facing_vacuum_eV": {"r2SCAN": {"valence": -4.834, "conduction": -3.668}, "HSE06": {"valence": -4.999, "conduction": -3.532}, "HSE06_with_spin_orbit_shift": {"valence": -4.718, "conduction": -3.578}}, "edges_in_this_cell's_zone": ["K", "K"], "gap_eV": 1.139, "least_direct_gap_eV": 1.139, "vacuum_rise_from_far_to_facing_side_eV": -0.0, "before_relaxing": {"symbols": ["Te", "W", "Te"], "cell": [[3.6025, 0.0, 0.0], [-1.80125, 3.119857, 0.0], [0.0, 0.0, 17.598054]], "positions": [[-0.0, 2.079904, 7.0], [0.0, 0.0, 8.799027], [-0.0, 2.079904, 10.598054]]}, "relaxed": {"symbols": ["Te", "W", "Te"], "cell": [[3.541878, 0.0, 0.0], [-1.770939, 3.067357, 0.0], [0.0, 0.0, 17.598324]], "positions": [[-0.0, 2.044904, 7.0], [-0.0, 0.0, 8.799162], [-0.0, 2.044904, 10.598324]]}}, "second": {"name": "BiTeCl", "formula": "BiTeCl", "structure_type": "octahedra, like CdI₂", "edges_against_the_facing_vacuum_eV": {"r2SCAN": {"valence": -7.133, "conduction": -4.96}, "HSE06": {"valence": -7.416, "conduction": -4.944}, "HSE06_with_spin_orbit_shift": {"valence": -7.183, "conduction": -5.846}}, "edges_in_this_cell's_zone": ["Γ", "Γ"], "gap_eV": 1.337, "least_direct_gap_eV": 1.337, "vacuum_rise_from_far_to_facing_side_eV": 1.3, "before_relaxing": {"symbols": ["Cl", "Bi", "Te"], "cell": [[3.7752, 0.0, 0.0], [-1.8876, 3.269419, 0.0], [0.0, 0.0, 17.550974]], "positions": [[0.0, 2.179613, 7.0], [0.0, 0.0, 8.489593], [1.8876, 1.089806, 10.550974]]}, "relaxed": {"symbols": ["Cl", "Bi", "Te"], "cell": [[4.247868, 0.0, 0.0], [-2.123934, 3.678762, 0.0], [0.0, 0.0, 17.38931]], "positions": [[-0.0, 2.452508, 7.0], [-0.0, 0.0, 8.623537], [2.123934, 1.226254, 10.38931]]}}, "alignment": "type III, with the conduction edge of BiTeCl 1.05 eV below the valence edge of WTe₂", "barriers_from_first_into_second_eV": {"electron": -2.185, "hole": 2.382}, "stack": {"principal_strains": [[0.0195, 0.0195], [-0.0184, -0.0184]], "spacing_A": 3.545, "rigid_binding_meV_per_A2": 11.82, "rise_of_second_sheet_by_the_dipole_eV": 0.083, "before_relaxing": {"symbols": ["Te", "W", "Te", "Te", "W", "Te", "Te", "W", "Te", "Te", "W", "Te", "Cl", "Bi", "Te", "Cl", "Bi", "Te", "Cl", "Bi", "Te"], "cell": [[7.221937, 0.0, 0.0], [-3.610968, 6.254382, 0.0], [0.0, 0.0, 24.416634]], "positions": [[0.0, 2.084793, 7.0], [0.0, 0.0, 8.799162], [0.0, 2.084793, 10.598324], [-1.805484, 5.211984, 7.0], [-1.805484, 3.127191, 8.799162], [-1.805484, 5.211984, 10.598324], [3.610969, 2.084793, 7.0], [3.610969, 0.0, 8.799162], [3.610969, 2.084793, 10.598324], [1.805485, 5.211984, 7.0], [1.805484, 3.127191, 8.799162], [1.805485, 5.211984, 10.598324], [2.717312, 0.17, 14.027324], [3.920969, 2.254794, 15.650861], [1.513656, 2.254794, 17.416634], [-0.893656, 2.254794, 14.027324], [0.31, 4.339588, 15.650861], [-2.097312, 4.339588, 17.416634], [2.717313, 4.339588, 14.027324], [0.31, 0.17, 15.650861], [5.124625, 0.17, 17.416634]]}, "relaxed": {"symbols": ["Te", "W", "Te", "Te", "W", "Te", "Te", "W", "Te", "Te", "W", "Te", "Cl", "Bi", "Te", "Cl", "Bi", "Te", "Cl", "Bi", "Te"], "cell": [[7.221937, 0.0, 0.0], [-3.610968, 6.254382, 0.0], [0.0, 0.0, 24.561831]], "positions": [[0.001236, 2.084844, 7.0], [9.6e-05, -0.002164, 8.771849], [0.008678, 2.083262, 10.539949], [-1.805383, 5.210818, 7.00023], [-1.805596, 3.125558, 8.773681], [-1.809164, 5.206325, 10.549982], [3.611563, 2.08472, 7.000542], [3.606786, 0.002167, 8.774402], [3.61273, 2.086222, 10.555057], [1.803793, 5.21317, 7.000055], [1.810168, 3.129468, 8.772516], [1.799317, 5.217743, 10.546107], [2.723266, 0.174626, 14.085652], [3.920749, 2.254798, 15.756888], [1.510981, 2.254816, 17.561831], [-0.9087, 2.257354, 14.101107], [0.309875, 4.340623, 15.764844], [-2.096482, 4.341219, 17.561628], [2.72498, 4.331427, 14.091729], [0.310834, 0.169077, 15.765545], [5.126088, 0.168564, 17.561504]]}}, "notes_on_the_results": {"warnings": ["Whatever its alignment is said to be, the junction has next to no gap, by HSE06's or r²SCAN's edges or at the k-points of the strained stack. Electrons can then cross between the sheets, which the stack's coarse k-mesh counts badly, so the dipole, the barriers and the type of alignment are unreliable."]}, "run_times": ["HSE06 bands of a free sheet in our DFT code, on 12×12 k-points (3 atoms): 20 s on 16 vCPUs (Intel Xeon).", "HSE06 bands of a free sheet with spin–orbit coupling in our DFT code, on 12×12 k-points (3 atoms): 348 s on 16 vCPUs (Intel Xeon).", "r²SCAN bands of a free sheet with spin–orbit coupling in our DFT code, on 24×24 k-points (3 atoms): 67 s on 16 vCPUs (AMD EPYC).", "single point in r²SCAN+rVV10, in our DFT code, 3 runs (9 to 21 atoms): 10 to 14 s each on 8 vCPUs (AMD EPYC)."]}